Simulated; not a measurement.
{"material": "Y₃Si₅ on 6H-SiC(000-1)", "family": "contacts to silicon carbide", "design": {"semiconductor": "6H-SiC", "face": "(000-1)", "contact": "Y3Si5"}, "name": "Y₃Si₅ on 6H-SiC(000-1)", "semiconductor": "6H-SiC", "semiconductor_face": "(000-1)", "contact": "Y3Si5", "contact_structure": "AlB₂ type with ordered vacancies", "contact_space_group": "P-62m", "spin": "none, so any magnetic order is left out", "terminating_element": null, "segregated_element": null, "method": "Periodic cells of alternating semiconductor and contact, each with two interfaces and its own orientation of the contact, which takes the strain. The learned potential PET-MAD chose each cell's endings and arrangement. Our DFT code then relaxed all but the semiconductor's middle in r²SCAN (PAW, 480 eV). A barrier joins r²SCAN's Fermi level to the bulk's HSE06 band edges through the electrostatic potential in that middle, with spin–orbit coupling in the valence edge. It is the named face's, and the interface energy is the mean of that face's and the opposite one's. The interface energy is against the bulk semiconductor and the strained contact, whose strain energy is the learned potential's, at the chemical potentials given, which are in the middle of any range that is left free, and against the pure element for any added atoms. That with no reservoir has each cell at the potentials that favour it least, of those that the two crystals allow. A relaxation has settled once its forces are under 0.12 eV/Å and the next step promises under 0.03 eV, or once they are under 0.35 eV/Å and two steps have gained under 0.03 eV.", "check_against_measurements": {"summary": "This method failed its comparison with measurements on such contacts. Against 8 published barriers of cleanly laid or reacted contacts on bare 6H-SiC, it was 0.39 eV off (root mean square), and 0.18 eV too high on average. Seven more, on oxygen-covered 3C-SiC, were 0.71 eV too low. Over all 15, the difference between two contacts was 0.51 eV off, which is worse than the 0.41 eV of predicting none, and had the right sign in only 12 of 23 pairs that differ by 0.2 eV or more. Most compounds, and interface energies, are unchecked. The calculated gaps are 0.11 to 0.14 eV under the measured ones in Hara's thesis (Kyoto University). So these values are this method's, and aren't known to be a real contact's.", "properties": {}}, "notes": ["with one cell, the barrier is that of the arrangement found, and another search could give a different one", "on this polar face the barrier is rough, as the potential's slope in the semiconductor's middle is followed in a straight line to the face", "every interface is clean and at 0 K; the search lets the outer 3 to 4 Å of each crystal mix, which for a reactive metal can take up most or all of the contact, as that may be only 11 Å thick", "the search is short and can miss the lowest arrangement, and the barriers have no image lowering or band bending", "the k-mesh is shifted to leave out the zone's centre, so states at a band's very edge aren't sampled; a negative barrier means that the Fermi level lies in the band, and its size is rough", "VASP supplied the band edges' small steps from the k-mesh to the true extrema, and the spin–orbit shift", "the search could add or remove outer atoms, so the element that meets the contact needn't be the one that usually ends this face"], "electron_barrier_eV": 1.6, "hole_barrier_eV": 1.31, "hse06_band_gap_eV": 2.91, "interface_energy_J_per_m2": 1.9, "interface_energy_with_no_reservoir_J_per_m2": 1.98, "values_are": "means over the cells", "cells_without_a_result": 0, "barrier_standard_error_eV": 0.27, "barrier_standard_error_is": "from the 0.27 eV by which such a contact's cells usually scatter", "chemical_potentials_against_the_elements_eV": {"Si": -0.36, "C": -0.36, "Y": -1.33}, "cells": [{"contact_face": "(10-10)", "contact_strains_percent": [6.2, -2.2], "area_angstrom2": 57.4, "formula": "C63Si93Y17", "electron_barrier_eV": 1.6, "hole_barrier_eV": 1.31, "interface_energy_J_per_m2": 1.9, "rough_electron_barrier_at_the_opposite_face_eV": 1.22, "k_mesh": [4, 4, 1], "largest_force_eV_per_angstrom": 0.092, "relaxation_settled": true, "thickest_mixed_layer_angstrom": 0.3, "contact_atoms": 45, "contact_atoms_over_3.6_angstrom_from_the_semiconductors": 30, "structure_from_the_learned_potential": {"lattice_angstrom": [[6.153, 5.329, 0.0], [-7.692, 2.664, 0.0], [1.681, -2.412, 39.77]], "species": ["Si", "Si", "Y", "Si", "Si", "Y", "Y", "Y", "Si", "Si", "Si", "Si", "Si", "Si", "Si", "Si", "Si", "Si", "Si", "Si", "C", "C", "C", "C", "C", "C", "C", "Si", "Si", "Si", "Si", "Si", "Si", "Si", "C", "C", "C", "C", "C", "C", "C", "Si", "Si", "Si", "Si", "Si", "Si", "Si", "C", "C", "C", "C", "C", "C", "C", "Si", "Si", "Si", "Si", "Si", "Si", "Si", "C", "C", "C", "C", "C", "C", "C", "Si", "Si", "Si", "Si", "Si", "Si", "Si", "C", "C", "C", "C", "C", "C", "C", "Si", "Si", "Si", "Si", "Si", "Si", "Si", "C", "C", "C", "C", "C", "C", "C", "Si", "Si", "Si", "Si", "Si", "Si", "Si", "C", "C", "C", "C", "C", "C", "C", "Si", "Si", "Si", "Si", "Si", "Si", "Si", "C", "C", "C", "C", "C", "C", "C", "Si", "Si", "Si", "Si", "Si", "Si", "Si", "C", "C", "C", "C", "C", "C", "C", "Y", "Si", "Si", "Si", "Y", "Y", "Si", "Si", "Y", "Si", "Y", "Si", "Si", "Si", "Y", "Y", "Si", "Si", "Si", "Si", "Si", "Si", "Y", "Y", "Y", "Y", "Si", "Si", "Si", "Si", "Y", "Y", "Si", "Si"], "cartesian_positions_angstrom": [[-3.134, 2.479, -16.918], [0.302, 0.162, -15.173], [-4.748, 4.363, -15.373], [1.825, 4.599, -15.088], [-1.949, 5.778, -15.048], [-0.834, 2.959, -15.035], [0.41, 6.568, -13.329], [4.155, 4.798, -13.342], [1.346, 3.596, -12.946], [-2.933, 2.316, -12.868], [-2.064, 4.614, -12.741], [0.447, 1.341, -12.727], [-4.621, 4.245, -12.59], [1.539, 4.408, -10.436], [-3.038, 1.828, -10.448], [-0.022, 7.11, -10.412], [4.608, 4.452, -10.416], [-1.572, 4.476, -10.386], [0.03, 1.745, -10.386], [-4.618, 4.419, -10.292], [1.565, 6.209, -9.851], [-0.011, 3.552, -9.825], [-1.536, 0.909, -9.776], [3.065, 3.554, -9.762], [-1.553, 6.231, -9.741], [-3.067, 3.554, -9.714], [-6.152, 3.532, -9.704], [1.549, 6.215, -7.908], [0.003, 3.557, -7.892], [-1.536, 0.897, -7.878], [-1.544, 6.223, -7.864], [3.071, 3.56, -7.865], [-3.07, 3.549, -7.844], [-6.159, 3.545, -7.839], [0.009, 5.333, -7.274], [3.079, 5.336, -7.261], [1.533, 2.668, -7.25], [-1.527, 2.67, -7.248], [-4.612, 2.651, -7.248], [-3.082, 5.331, -7.243], [6.144, 5.33, -7.238], [-4.613, 2.658, -5.35], [-3.077, 5.331, -5.347], [-1.532, 2.666, -5.35], [0.005, 5.331, -5.361], [-0.003, -0.0, -5.346], [1.538, 2.668, -5.35], [3.077, 5.333, -5.356], [-6.152, 3.552, -4.724], [3.077, 3.556, -4.723], [-3.076, 3.551, -4.723], [-1.535, 6.216, -4.723], [-1.539, 0.89, -4.72], [0.001, 3.556, -4.722], [1.54, 6.215, -4.721], [-6.153, 3.553, -2.831], [3.077, 3.553, -2.831], [-3.077, 3.553, -2.831], [-1.538, 6.217, -2.831], [-1.538, 0.888, -2.831], [0.0, 3.553, -2.831], [1.538, 6.217, -2.831], [0.0, 1.776, -2.204], [1.538, 4.441, -2.204], [-4.615, 4.441, -2.204], [4.615, 4.441, -2.204], [-3.077, 1.776, -2.204], [-1.538, 4.441, -2.204], [0.0, 7.105, -2.204], [0.0, 1.776, -0.317], [1.538, 4.441, -0.317], [-4.615, 4.441, -0.317], [4.615, 4.441, -0.317], [-3.077, 1.776, -0.317], [-1.538, 4.441, -0.317], [0.0, 7.105, -0.317], [-4.615, 2.664, 0.307], [-3.077, 5.329, 0.307], [-1.538, 2.664, 0.307], [0.0, 5.329, 0.307], [0.0, 0.0, 0.307], [1.538, 2.664, 0.307], [3.077, 5.329, 0.307], [-4.615, 2.664, 2.2], [-3.077, 5.329, 2.2], [-1.538, 2.664, 2.2], [0.0, 5.329, 2.2], [0.0, 0.0, 2.2], [1.538, 2.664, 2.2], [3.077, 5.329, 2.2], [0.0, 1.776, 2.831], [1.538, 4.441, 2.831], [-4.615, 4.441, 2.831], [4.615, 4.441, 2.831], [-3.077, 1.776, 2.831], [-1.538, 4.441, 2.831], [0.0, 7.105, 2.831], [-0.0, 1.771, 4.724], [1.538, 4.44, 4.72], [-4.617, 4.44, 4.725], [4.614, 4.442, 4.724], [-3.072, 1.771, 4.72], [-1.541, 4.439, 4.72], [0.004, 7.104, 4.72], [-6.153, 3.546, 5.354], [3.073, 3.555, 5.349], [-3.08, 3.544, 5.343], [-1.535, 6.22, 5.343], [-1.536, 0.885, 5.36], [-0.003, 3.55, 5.34], [1.543, 6.217, 5.346], [-0.005, 3.542, 7.223], [-1.531, 6.224, 7.228], [-3.081, 3.533, 7.23], [1.553, 6.217, 7.236], [-6.16, 3.541, 7.25], [3.067, 3.56, 7.247], [-1.537, 0.886, 7.264], [-3.072, 5.312, 7.798], [0.013, 5.324, 7.828], [1.525, 2.653, 7.846], [-1.54, 2.67, 7.865], [3.077, 5.34, 7.887], [-4.623, 2.656, 7.885], [0.0, -0.002, 7.9], [-3.064, 5.306, 9.659], [0.019, 5.313, 9.699], [1.53, 2.66, 9.743], [-1.552, 2.665, 9.778], [-4.636, 2.648, 9.803], [3.117, 5.297, 9.829], [-0.005, 0.043, 9.837], [3.099, 3.523, 10.269], [-1.535, 6.179, 10.296], [0.002, 3.569, 10.375], [-3.09, 3.53, 10.423], [-1.54, 0.923, 10.455], [1.534, 6.185, 10.443], [-6.138, 3.572, 10.491], [-4.42, 4.733, 12.034], [-1.47, 5.834, 12.135], [0.049, 3.694, 12.314], [0.943, 5.982, 12.318], [-2.637, 1.855, 12.588], [-6.992, 3.214, 12.966], [4.381, 4.436, 13.107], [-4.479, 3.629, 14.675], [2.032, 4.008, 14.808], [0.832, 6.714, 14.771], [-1.88, 5.273, 14.99], [4.796, 5.762, 14.966], [-0.308, 3.419, 16.606], [-4.203, 4.764, 16.776], [-6.825, 3.208, 16.86], [-3.055, 1.919, 16.839], [0.47, 5.712, 16.924], [4.267, 4.359, 16.812], [-4.608, 3.521, 18.768], [-0.664, 2.468, 18.756], [0.756, 6.551, 19.184], [4.702, 5.552, 18.774], [2.014, 3.881, 18.753], [-1.91, 5.233, 18.751], [-6.905, 3.284, 20.71], [-2.955, 1.93, 20.729], [-4.179, 4.77, 20.724], [-0.202, 3.768, 20.724], [4.3, 4.356, 20.759], [0.746, 6.637, 22.336], [1.991, 3.898, 22.701], [-1.876, 5.207, 22.705], [-4.689, 3.6, 22.701], [-0.683, 2.346, 22.618]]}, "structure_relaxed_in_r2scan": {"lattice_angstrom": [[6.153, 5.329, 0.0], [-7.692, 2.664, 0.0], [1.827, -2.484, 39.863]], "species": ["Si", "Si", "Y", "Si", "Si", "Y", "Y", "Y", "Si", "Si", "Si", "Si", "Si", "Si", "Si", "Si", "Si", "Si", "Si", "Si", "C", "C", "C", "C", "C", "C", "C", "Si", "Si", "Si", "Si", "Si", "Si", "Si", "C", "C", "C", "C", "C", "C", "C", "Si", "Si", "Si", "Si", "Si", "Si", "Si", "C", "C", "C", "C", "C", "C", "C", "Si", "Si", "Si", "Si", "Si", "Si", "Si", "C", "C", "C", "C", "C", "C", "C", "Si", "Si", "Si", "Si", "Si", "Si", "Si", "C", "C", "C", "C", "C", "C", "C", "Si", "Si", "Si", "Si", "Si", "Si", "Si", "C", "C", "C", "C", "C", "C", "C", "Si", "Si", "Si", "Si", "Si", "Si", "Si", "C", "C", "C", "C", "C", "C", "C", "Si", "Si", "Si", "Si", "Si", "Si", "Si", "C", "C", "C", "C", "C", "C", "C", "Si", "Si", "Si", "Si", "Si", "Si", "Si", "C", "C", "C", "C", "C", "C", "C", "Y", "Si", "Si", "Si", "Y", "Y", "Si", "Si", "Y", "Si", "Y", "Si", "Si", "Si", "Y", "Y", "Si", "Si", "Si", "Si", "Si", "Si", "Y", "Y", "Y", "Y", "Si", "Si", "Si", "Si", "Y", "Y", "Si", "Si"], "cartesian_positions_angstrom": [[-3.331, 2.578, -16.899], [0.132, 0.235, -15.168], [-4.932, 4.516, -15.359], [1.675, 4.661, -15.14], [-2.113, 5.826, -15.056], [-0.978, 3.003, -15.172], [0.352, 6.736, -13.444], [4.037, 4.824, -13.328], [0.929, 3.83, -12.924], [-2.951, 2.421, -12.843], [-1.639, 4.547, -12.681], [0.563, 1.439, -12.716], [-4.619, 4.236, -12.612], [1.55, 4.406, -10.392], [-3.024, 1.81, -10.425], [-0.015, 7.092, -10.487], [4.624, 4.428, -10.472], [-1.544, 4.458, -10.326], [0.049, 1.743, -10.356], [-4.613, 4.413, -10.299], [1.576, 6.206, -9.852], [0.011, 3.54, -9.772], [-1.513, 0.892, -9.779], [3.075, 3.538, -9.762], [-1.536, 6.222, -9.746], [-3.063, 3.55, -9.711], [-6.139, 3.514, -9.709], [1.555, 6.208, -7.91], [0.014, 3.546, -7.86], [-1.526, 0.885, -7.881], [-1.535, 6.221, -7.876], [3.082, 3.548, -7.866], [-3.067, 3.546, -7.839], [-6.149, 3.532, -7.845], [0.014, 5.328, -7.264], [3.086, 5.326, -7.259], [1.547, 2.655, -7.238], [-1.525, 2.659, -7.239], [-4.605, 2.644, -7.245], [-3.072, 5.327, -7.24], [6.154, 5.323, -7.236], [-4.61, 2.653, -5.349], [-3.074, 5.328, -5.348], [-1.531, 2.661, -5.346], [0.008, 5.328, -5.358], [-0.0, -0.004, -5.347], [1.544, 2.661, -5.346], [3.081, 5.327, -5.356], [-6.149, 3.547, -4.721], [3.081, 3.552, -4.72], [-3.073, 3.549, -4.722], [-1.533, 6.213, -4.722], [-1.536, 0.886, -4.718], [0.005, 3.552, -4.721], [1.543, 6.211, -4.72], [-6.153, 3.553, -2.831], [3.077, 3.553, -2.831], [-3.077, 3.553, -2.831], [-1.538, 6.217, -2.831], [-1.538, 0.888, -2.831], [0.0, 3.553, -2.831], [1.538, 6.217, -2.831], [0.0, 1.776, -2.204], [1.538, 4.441, -2.204], [-4.615, 4.441, -2.204], [4.615, 4.441, -2.204], [-3.077, 1.776, -2.204], [-1.538, 4.441, -2.204], [0.0, 7.105, -2.204], [0.0, 1.776, -0.317], [1.538, 4.441, -0.317], [-4.615, 4.441, -0.317], [4.615, 4.441, -0.317], [-3.077, 1.776, -0.317], [-1.538, 4.441, -0.317], [0.0, 7.105, -0.317], [-4.615, 2.664, 0.307], [-3.077, 5.329, 0.307], [-1.538, 2.664, 0.307], [0.0, 5.329, 0.307], [0.0, 0.0, 0.307], [1.538, 2.664, 0.307], [3.077, 5.329, 0.307], [-4.615, 2.664, 2.2], [-3.077, 5.329, 2.2], [-1.538, 2.664, 2.2], [0.0, 5.329, 2.2], [0.0, 0.0, 2.2], [1.538, 2.664, 2.2], [3.077, 5.329, 2.2], [0.0, 1.776, 2.831], [1.538, 4.441, 2.831], [-4.615, 4.441, 2.831], [4.615, 4.441, 2.831], [-3.077, 1.776, 2.831], [-1.538, 4.441, 2.831], [0.0, 7.105, 2.831], [0.002, 1.771, 4.721], [1.541, 4.44, 4.718], [-4.615, 4.439, 4.723], [4.616, 4.441, 4.722], [-3.071, 1.77, 4.718], [-1.539, 4.439, 4.719], [0.006, 7.104, 4.718], [-6.151, 3.547, 5.351], [3.077, 3.553, 5.347], [-3.078, 3.542, 5.34], [-1.533, 6.219, 5.341], [-1.532, 0.884, 5.356], [0.001, 3.55, 5.336], [1.545, 6.216, 5.345], [0.0, 3.543, 7.218], [-1.527, 6.222, 7.225], [-3.076, 3.534, 7.226], [1.558, 6.216, 7.234], [-6.156, 3.539, 7.246], [3.073, 3.556, 7.242], [-1.532, 0.884, 7.256], [-3.065, 5.31, 7.803], [0.016, 5.325, 7.828], [1.529, 2.652, 7.844], [-1.534, 2.67, 7.855], [3.082, 5.334, 7.88], [-4.618, 2.655, 7.882], [0.006, -0.007, 7.896], [-3.053, 5.304, 9.662], [0.025, 5.314, 9.695], [1.535, 2.663, 9.738], [-1.538, 2.658, 9.757], [-4.628, 2.645, 9.8], [3.122, 5.298, 9.809], [0.002, 0.042, 9.826], [3.11, 3.52, 10.277], [-1.528, 6.179, 10.316], [0.005, 3.57, 10.367], [-3.076, 3.524, 10.423], [-1.527, 0.923, 10.428], [1.543, 6.181, 10.449], [-6.136, 3.577, 10.49], [-4.44, 4.697, 12.004], [-1.422, 5.826, 12.153], [0.042, 3.688, 12.298], [0.966, 5.991, 12.315], [-2.583, 1.835, 12.501], [-7.024, 3.207, 12.974], [4.325, 4.421, 13.115], [-4.545, 3.618, 14.717], [2.024, 4.036, 14.856], [0.772, 6.698, 14.795], [-1.905, 5.365, 15.047], [4.754, 5.66, 15.007], [-0.316, 3.487, 16.673], [-4.234, 4.802, 16.806], [-6.884, 3.229, 16.954], [-3.095, 1.923, 16.858], [0.429, 5.753, 16.949], [4.254, 4.372, 16.906], [-4.623, 3.616, 18.813], [-0.678, 2.493, 18.794], [0.751, 6.675, 19.12], [4.655, 5.596, 18.822], [2.002, 3.907, 18.817], [-1.963, 5.274, 18.852], [-6.956, 3.31, 20.78], [-2.977, 1.959, 20.779], [-4.219, 4.812, 20.779], [-0.259, 3.699, 20.788], [4.271, 4.407, 20.833], [0.754, 6.695, 22.464], [1.947, 3.913, 22.746], [-1.896, 5.231, 22.748], [-4.7, 3.626, 22.725], [-0.742, 2.367, 22.7]]}}], "notes_on_the_results": {"notes": ["the search could add or remove atoms at the chemical potentials given, as if from a reservoir, and the interface energy includes what that gained; had the two crystals been their only source, with pure elements left over, the same cells would give 1.98 J/m², or less if those elements reacted in turn"]}, "run_times": ["structure search with the learned potential PET-MAD (173 atoms): 806 s on 16 vCPUs (Intel Xeon).", "r²SCAN relaxation in our DFT code (173 atoms): 222 s on 16 vCPUs (AMD EPYC).", "r²SCAN single point in our DFT code (173 atoms): 542 s on 16 vCPUs (AMD EPYC)."]}